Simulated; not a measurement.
{"formula": "Mg3MnNi8", "space_group": "R3m", "property": "magnetic ground state among collinear orders", "method": {"name": "r²SCAN", "program": "dft", "known_error": "On metals of V to Ni other than oxides and halides in our tests, it told rightly whether a magnet has a net moment or is an antiferromagnet in 82 of 96, made strong magnets' net moments 14% too large on average, and gave moments to 13 of 22 that have no magnetic order. Its competing phases and elements may have used any of our builds. Put on one zero, their energies agreed within 0.13 meV per atom in nine of ten, but about one magnetic run in fifty ended in another state."}, "notes": ["The moments are spins alone, and a site's is that within a sphere whose radius is about 0.4 of its atom's shortest bond.", "A label such as Mg1 counts that element's sites, in the structure's order.", "Moments that are too large can reverse the polarisation's sign, as they do in iron.", "In our tests r²SCAN made most magnetic metals' net moments too large, a few by over half. A weak moment can be several times too large, and even a large one may not be real."], "caution": "Some of these results are doubtful; see the notes after them.", "values": {"magnetic_order": "ferromagnetic", "kind_of_order_is_decided_in_this_method": false, "net_moment_μB_per_formula_unit": 7.45, "magnetisation_T": 0.57, "site_moments_μB": {"Mg1": -0.04, "Mn": 4.04, "Ni1": 0.56, "Ni2": 0.4, "Ni3": 0.52, "Ni4": 0.46}, "spin_polarisation_at_fermi_level_percent": -51, "list_of_orders": [{"order": "parallel spins", "energy_meV_per_magnetic_atom": 0}, {"order": "spins opposed in none of the Mn–Mn pairs at 4.75 Å and all at 8.23 Å", "energy_meV_per_magnetic_atom": 2.2}, {"order": "spins opposed in 1/3 of the Mn–Mn pairs at 4.75 Å and 1/6 at 8.23 Å", "energy_meV_per_magnetic_atom": 10.9}, {"order": "spins opposed in 2/3 of the Mn–Mn pairs at 4.75 Å and 1/3 at 8.23 Å", "energy_meV_per_magnetic_atom": 25}]}, "structure": {"cell": {"a": 4.749, "c": 23.268}, "sites": [["Mg", "3a", 0, 0, 0], ["Mg", "3a", 0, 0, 0.126], ["Mg", "3a", 0, 0, 0.5025], ["Mn", "3a", 0, 0, 0.6266], ["Ni", "3a", 0, 0, 0.3136], ["Ni", "3a", 0, 0, 0.8136], ["Ni", "9b", 0.1662, 0.8338, 0.8978], ["Ni", "9b", 0.1674, 0.8326, 0.3961]], "relaxed_in": "r²SCAN", "starting_structure": "a calculated one from the Alexandria database"}, "ground_state": {"method": "r²SCAN", "program": "dft", "energy_above_hull_meV_per_atom": 24}, "notes_on_the_results": {"notes": ["By their coarse meshes of k-points, the list's energies can be several meV off.", "The polarisation is averaged over about 0.1 eV, and is negative since it favours the minority spin.", "The magnetic order is undecided, since the lowest states are too close to rank with confidence. One of them has opposed spins and no net moment, and the values are for another.", "This is the lowest state found from six collinear starts. The list's distances and energies, per magnetic atom, are from rougher runs with fewer k-points, on the structure relaxed from parallel spins. With the two compared states relaxed and with the full k-points, the best other state lies 2.1 meV per magnetic atom higher. The list leaves out further states, from +28 up. The atoms that count as magnetic here are all of the Mn and half of the Ni."]}}